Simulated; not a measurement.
{"formula": "Sr2SnS4", "space_group": "Ama2", "property": "large polarons", "method": {"name": "r²SCAN+rVV10, by Fröhlich's model and Feynman's solution of it, from the band masses, the Born charges and the vibrations at Γ, with the response to a field in r²SCAN", "program": "dft", "known_error": "In our tests on six simple semiconductors and halides, the electrons' coupling lay within 20% of the value that follows from measurements in five (listed by Devreese, arXiv:cond-mat/0004497) and was half of it in CuCl (whose measured phonon we took from memory), and holes, edges of d or f bands and compounds of Pb, Bi or Po weren't tested."}, "notes": ["Spin–orbit coupling is left out. Where the edge is made of the p, d or f levels of Sn, it can change a mass severalfold, and the other values change with the mass.", "Masses are in electron masses, at the polar phonons' energy from each band edge, and α is the Fröhlich coupling. The model leaves out short-range forces, which can trap a carrier whatever its α.", "Here k is in the reciprocal vectors of the cell that is given.", "The remaining notes are on the crystal's structure and ground state.", "The gap in r²SCAN+rVV10 is typically 20 to 30% too narrow, by our tests."], "structure": {"cell": {"a": 9.981, "b": 10.312, "c": 7.269}, "sites": [["Sr", "4a", 0, 0, 0], ["Sr", "4b", 0.25, 0.1912, 0.4607], ["Sn", "4b", 0.25, 0.2773, 0.9725], ["S", "4b", 0.25, 0.0701, 0.8145], ["S", "4b", 0.25, 0.4396, 0.7378], ["S", "8c", 0.0546, 0.2742, 0.1646]], "relaxed_in": "r²SCAN+rVV10", "starting_structure": "a measured one from the Crystallography Open Database"}, "values": {"electron_frohlich_coupling": 1.81, "electron_polaron_binding_meV": 52, "electron_polaron_mass_m_e": 0.67, "hole_frohlich_coupling": null, "hole_polaron_binding_meV": null, "hole_polaron_mass_m_e": null, "mean_longitudinal_polar_phonon_meV": 28}, "ground_state": {"method": "r²SCAN+rVV10", "program": "dft", "energy_above_hull_meV_per_atom": 20, "magnetic_order": "none"}, "notes_on_the_results": {"notes": ["ε∞ is 4.82 and ε₀ is 10.7, and 1/ε∞ − 1/ε₀, as a mean over directions, is 0.114. The longitudinal polar modes that screen most lie between 11 and 47 meV. One mean stands for them only roughly.", "Electrons, at Γ: the conductivity mass is 0.48, and α uses ⟨√m⟩² = 0.48. Summed over the polar modes, α is 1.81, and with a mean phonon of 28 meV the length √(ħ/2mω) is 16.8 Å. The polaron is bound by 52.0 meV, and its mass is 0.67.", "Holes, at a point near k = (0.25, 0, 0): the conductivity mass is 1.5, and α uses ⟨√m⟩² = 2.0. Summed over the polar modes, α is 3.62, and with a mean phonon of 28 meV the length √(ħ/2mω) is 8.3 Å. The polaron is bound by 107 meV, and its mass is 4.4. With the band's anisotropy, the coupling is taken to add to the polaron's mass as α = 4.33 would in a round band. By direction and band, the masses run from about 0.88 to 9.5 or more, so one mass stands for them only roughly. None of these numbers for the holes counts as a value, since in r²SCAN+rVV10 another valley at the zone-boundary point k = (0, 1, 0), or a flat stretch of the band, lies within 0.05 eV of their edge, and the model leaves that out."]}, "run_times": {"this_property": ["r²SCAN+rVV10 finite-difference Γ-point phonons with their ground state (14 atoms, 32 k-points): 84 s on 16 vCPUs (AMD EPYC).", "r²SCAN DFPT permittivity and Born charges with their ground state (14 atoms, 32 k-points, 32-point k-mesh for the density and further k-points of its own for the field's response): 15 s on 16 vCPUs (AMD EPYC).", "r²SCAN+rVV10 single point with band energies, 2 runs (14 atoms, 32 k-points): 12 s (bands at 56 k-points) and 20 s (bands at 99 k-points) on 16 vCPUs (AMD EPYC).", "r²SCAN+rVV10 single point with band energies, 3 runs (14 atoms, 32 k-points): from 13 s to 46 s (both of those: bands at 4 k-points) on 4 vCPUs, summing to 91 s.", "Together these used 41 vCPU-minutes."]}}